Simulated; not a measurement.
{"formula": "GdFe4Al8", "space_group": "I4/mmm", "property": "surface energy and work function", "of": {"face": "(1 1 0)", "terminations": ["2 Fe, with 2 Al at 0.98 Å beneath it as cut", "2 Al, with 2 Al at 0.74 Å and GdFe2 at 2.11 Å beneath it as cut"]}, "method": {"name": "r²SCAN on a slab", "program": "dft", "known_error": "In our r²SCAN tests on four faces of Fe and Ni, work functions were 0.25 to 1.0 eV too low, and Fe's mean surface energy matched measurement; other magnets' are untested."}, "notes": ["The slab was started in the crystal's magnetic order, and no other was tried at the face.", "The surface stress is rough: in our test on one face of a metal, it went from 0.8 to 1.9 N/m with the mesh and the thickness.", "The moments are sizes, for each element's outermost atoms, however deep those lie. Each is within a sphere whose radius is about 0.4 of its atom's shortest bond, so a change in that bond at the face changes the value by that alone.", "The cut breaks 32.4 Al–Al (2.76 to 3.17 Å), 25.9 Fe–Al (2.53 to 2.64 Å) and 6.5 Gd–Fe (3.33 Å) bonds per nm², for the two new faces together.", "The slab's two sides differ, so its energy and stress are their means, and any pair of numbers is in the order of the terminations.", "The slab is bare and stoichiometric. A learned potential (PET-OMat, with Tb for Gd) chose its cut and starting positions, from which r²SCAN relaxed it, with its middle held. A reconstruction may have been missed, and no other thickness was tried.", "The remaining notes are on the crystal's structure and ground state.", "r²SCAN can give a metal moments that are too large, or that the real one lacks, and can choose the wrong order."], "structure": {"cell": {"a": 8.738, "c": 5.001}, "sites": [["Gd", "2a", 0, 0, 0], ["Fe", "8f", 0.25, 0.25, 0.25], ["Al", "8i", 0.3419, 0, 0], ["Al", "8j", 0.2779, 0.5, 0]], "relaxed_in": "r²SCAN", "starting_structure": "a calculated one from the Materials Project", "slab": {"atoms": 26, "thickness_A": 12.4, "surface_cell": {"a": 5.0, "b": 6.67, "gamma": 68.0}}}, "values": {"mean_surface_energy_J_per_m2": 1.98, "work_function_eV": [3.95, 4.51], "mean_tensile_surface_stress_averaged_over_directions_N_per_m": 0.8, "outer_atoms_move_out_from_slab_middle_A": [{"Fe": -0.18}, {"Al": -0.01}], "moment_within_spheres_of_topmost_atoms_μB": [{"Fe": 2.73, "Gd": 7.22}, {"Fe": 2.11, "Gd": 7.15}], "their_moment_within_spheres_in_the_crystal_μB": [{"Fe": 2.03, "Gd": 7.19}, {"Fe": 2.03, "Gd": 7.19}]}, "ground_state": {"method": "r²SCAN", "program": "dft", "energy_above_hull_meV_per_atom": 0, "magnetic_order": "ferrimagnetic"}, "notes_on_the_results": {"notes": ["Another cut of this face gives 2.0 J/m².", "Another cut of this face gives 1.99 J/m², as the mean of its two sides."]}, "run_times": {"this_property": ["The learned potential PET-OMat, first guess at the structure, which DFT may not use (13 atoms): 7 s on 4 vCPUs (Intel Xeon).", "The learned potential PET-OMat, screening and relaxations of candidate slabs, 3 runs (at most 96 atoms): from 55 s (1 face) to 2.8 min (12 faces) on 16 vCPUs (AMD EPYC), summing to 5.1 min.", "r²SCAN relaxation in a fixed cell, 6 runs (spin-polarised, cell with vacuum): from 57 s (26 atoms, 64 k-points, 4 steps) to 2.9 min (39 atoms, 36 k-points, 5 steps) on 16 vCPUs (Intel Xeon), summing to 11 min.", "r²SCAN single point, 10 runs (spin-polarised): from 11 s (13 atoms, 11×11×11 k-mesh) to 4.3 min (39 atoms, 81 k-points, cell with vacuum) on 16 vCPUs, summing to 22 min.", "Together these used 10 vCPU-hours.", "These runs were for 6 cuts of its faces together."]}}